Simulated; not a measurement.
{"formula": "BaCaRh2Ge2", "space_group": "P4mm", "property": "relaxed structure and formation energy", "method": {"name": "r²SCAN+rVV10", "program": "dft"}, "notes": ["A learned potential took the relaxation's first steps, and DFT finished it. No distortion of lower symmetry was looked for, except any that an order of spins or orbitals brings, so the crystal may be unstable against one.", "The hull is built from a list of measured and predicted phases of these elements, in the same method. Most of those were relaxed by a learned potential and then loosely by DFT, which in a few left the potential's cell as it was.", "In our tests the cohesive energies of 22 transition metals missed by 0.4 eV per atom on average, and a compound carries its elements' errors in proportion.", "The states at the Fermi level are averaged over about 0.1 eV.", "A label such as Ge1 counts that element's sites, in the structure's order.", "The formation energy is relative to bcc Ba, fcc Ca, fcc Rh and diamond Ge.", "Our list of phases has no other structure of this formula, so none was compared."], "values": {"formation_energy_eV_per_atom": -0.767, "energy_above_hull_meV_per_atom": 24, "cohesive_energy_eV_per_atom": 4.8, "band_gap_eV": 0.0, "states_at_fermi_level_per_eV_per_atom": 0.52, "unenhanced_sommerfeld_coefficient_mJ_per_K2_per_mol_of_atoms": 1.23, "density_g_per_cm3": 6.12, "volume_Å3_per_atom": 23.89, "magnetic_order": "none", "dimensions_of_bonding": 3, "is_polar": true, "nearest_neighbours_Å": {"Rh–Ge": 2.46, "Ca–Rh": 3.07, "Ba–Ge": 3.34}, "neighbours": {"Ba": "6 Ge (4 at 3.34, 1 at 4.06 and 1 at 4.25 Å), 4 Rh at 3.56 Å, 4 Ba at 4.15 Å and 4 Ca at 4.31 Å", "Ca": "4 Rh at 3.07 Å, 4 Ge at 3.07 Å, 4 Ca at 4.15 Å and 4 Ba at 4.31 Å [1 more Ge at 3.57 Å]", "Rh": "4 Ge (2 at 2.46 and 2 at 2.48 Å), 4 Rh at 2.94 Å, 2 Ca at 3.07 Å and 2 Ba at 3.56 Å", "Ge1": "4 Rh at 2.48 Å, 4 Ca at 3.07 Å, 4 Ge at 3.97 Å and 1 Ba at 4.06 Å [1 more Ba at 4.25 Å]", "Ge2": "4 Rh at 2.46 Å and 4 Ba at 3.34 Å"}, "lowest_mixture_of_other_formulas": [{"formula": "Ca3Rh2Ge2", "space_group": "Pbcm", "share_of_atoms": 0.389, "formation_energy_eV_per_atom": -0.795, "structure_is_from": "Alexandria"}, {"formula": "BaRhGe", "space_group": "P4/nmm", "share_of_atoms": 0.333, "formation_energy_eV_per_atom": -0.76, "structure_is_from": "OQMD"}, {"formula": "BaRh2Ge2", "space_group": "I4/mmm", "share_of_atoms": 0.278, "formation_energy_eV_per_atom": -0.823, "structure_is_from": "the Materials Project"}], "energy_above_that_mixture_meV_per_atom": 24}, "structure": {"cell": {"a": 4.153, "c": 8.31}, "sites": [["Ba", "1a", 0, 0, 0], ["Ca", "1b", 0.5, 0.5, 0.3803], ["Rh", "2c", 0.5, 0, 0.6519], ["Ge", "1a", 0, 0, 0.489], ["Ge", "1b", 0.5, 0.5, 0.8097]], "relaxed_in": "r²SCAN+rVV10", "before_relaxation": {"source": "a calculated one from the Open Quantum Materials Database", "space_group": "P4mm", "cell": {"a": 4.203, "c": 8.457}, "sites": [["Ba", "1a", 0, 0, 0], ["Ca", "1b", 0.5, 0.5, 0.3836], ["Rh", "2c", 0.5, 0, 0.6533], ["Ge", "1a", 0, 0, 0.4901], ["Ge", "1b", 0.5, 0.5, 0.81]]}}, "notes_on_the_results": {"notes": ["No lower state came from starting with parallel spins."], "on_the_method": {"known_error": "On compounds with a large volume per atom in our tests, it missed measured formation enthalpies by 0.06 eV per atom and volumes by 1.7% on average. Its competing phases and elements may have used any of our builds. Put on one zero, their energies agreed within 0.13 meV per atom in nine of ten, but about one magnetic run in fifty ended in another state."}}, "run_times": {"relaxation_and_ground_state": ["The learned potential PET-MAD, first guess at the structure, which DFT may not use (6 atoms): 14 s on 4 vCPUs (AMD EPYC).", "r²SCAN+rVV10 single point, 5 runs (6 atoms): from 8 s (216 k-points, light settings) to 18 s (216 k-points, spin-polarised, light settings) on 4 vCPUs (AMD EPYC), summing to 73 s.", "r²SCAN+rVV10 relaxation (6 atoms, 294 k-points, 7 steps): 25 s on 4 vCPUs (AMD EPYC).", "r²SCAN+rVV10 single point with band energies (6 atoms, 294 k-points, bands at 160 k-points): 9 s on 16 vCPUs (AMD EPYC).", "Together these used 9.9 vCPU-minutes."]}}